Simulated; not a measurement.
{"material": "amorphous Mg₆₀Ni₂₁Al₁₉", "nominal_atomic_percent": {"Al": 19.0, "Mg": 60.0, "Ni": 21.0}, "how_its_cells_were_made": "The learned potential PET-MAD-S 1.6 cooled 6 melts of about 100 atoms (starting temperature 1400 to 1700 K) at 15 to 18 K/ps, with its pressure corrected to DFT's, to 45% of their starting temperature, and then to 300 K in a few ps. VASP, in r²SCAN at one k-point, without spin, then relaxed each glass's atoms and volume at 0 K. So fast a quench leaves more disorder than a real glass has, and the composition may really crystallise or unmix.", "cell": "Number 3 of 6. One cell's values scatter about the glass's.", "atoms_in_the_cell": {"Al": 18, "Mg": 59, "Ni": 21}, "structure": {"method": "A learned potential's quench, relaxed in r²SCAN by VASP.", "cubic_cell_side_angstrom": 12.087, "positions_angstrom": {"Al": [[2.78, 0.71, 1.62], [5.53, 0.41, 1.29], [11.39, 0.77, 2.51], [2.31, 10.18, 1.58], [10.95, 9.92, 9.76], [1.77, 11.54, 5.59], [8.38, 4.06, 2.26], [7.96, 4.8, 9.9], [8.69, 4.8, 5.09], [8.95, 1.27, 10.69], [6.4, 6.13, 5.88], [10.68, 4.86, 1.04], [5.59, 2.73, 7.87], [11.65, 7.17, 2.6], [8.72, 6.89, 3.01], [8.11, 5.88, 0.24], [1.04, 10.29, 11.28], [10.54, 11.01, 0.3]], "Mg": [[0.92, 4.63, 2.74], [3.32, 8.88, 4.33], [6.24, 1.04, 5.65], [3.2, 6.08, 11.61], [8.66, 1.92, 4.25], [10.63, 5.25, 10.42], [11.48, 9.7, 6.82], [1.72, 1.97, 3.92], [9.89, 10.04, 3.06], [8.61, 11.39, 5.87], [5.88, 10.0, 6.31], [5.82, 2.88, 3.2], [11.12, 6.65, 5.39], [3.94, 2.87, 5.61], [2.85, 2.94, 8.81], [4.07, 11.9, 3.96], [1.5, 4.68, 5.8], [7.08, 0.24, 8.64], [0.56, 7.51, 11.44], [3.07, 9.71, 7.18], [3.89, 0.41, 7.41], [4.15, 5.35, 7.36], [9.93, 8.17, 0.69], [5.72, 7.42, 11.28], [6.53, 2.96, 0.17], [11.11, 2.07, 0.05], [1.72, 7.43, 6.64], [11.16, 3.24, 4.74], [6.12, 7.98, 3.75], [12.03, 2.47, 9.43], [5.15, 4.56, 10.09], [7.76, 10.29, 0.68], [6.2, 7.5, 8.29], [6.19, 10.16, 10.37], [3.4, 10.59, 9.84], [5.49, 5.76, 1.55], [2.4, 7.38, 1.91], [8.5, 7.98, 10.38], [11.31, 7.43, 8.55], [4.97, 9.33, 1.3], [8.55, 9.69, 8.19], [10.17, 0.46, 8.25], [3.94, 5.74, 4.23], [8.58, 8.43, 5.52], [3.38, 7.7, 9.26], [3.45, 3.47, 1.35], [8.37, 2.81, 7.25], [11.27, 0.13, 5.18], [1.0, 11.66, 8.49], [8.53, 1.11, 1.43], [1.13, 4.12, 11.74], [8.8, 6.34, 7.67], [10.96, 4.34, 7.52], [0.51, 9.31, 4.08], [6.93, 11.08, 3.47], [1.39, 5.45, 9.03], [1.85, 1.1, 11.15], [4.8, 1.21, 10.45], [0.97, 1.98, 6.73]], "Ni": [[4.55, 7.69, 6.23], [1.14, 9.09, 9.16], [9.62, 3.09, 9.43], [6.95, 0.34, 11.43], [3.79, 11.36, 0.05], [8.97, 3.65, 11.87], [1.32, 11.62, 3.26], [7.07, 2.6, 9.75], [6.87, 5.4, 3.63], [6.74, 4.79, 7.89], [1.38, 6.8, 4.16], [6.49, 3.68, 5.62], [10.36, 5.26, 3.31], [10.41, 2.86, 2.37], [11.45, 0.08, 10.52], [7.29, 7.79, 1.32], [1.04, 2.29, 1.52], [0.02, 9.35, 1.43], [0.63, 11.87, 0.87], [8.91, 10.95, 10.48], [2.94, 8.78, 11.74]]}}, "density": {"method": "The volume that VASP's r²SCAN gave after the learned potential's quench.", "known_error": "Against 31 measured amorphous metals it was 3% high on average, and its root-mean-square error in a change was 9%.", "g_per_cm3": 2.96}, "resistivity": {"method": "Calculated by the Kubo–Greenwood formula, in r²SCAN without spin, by our plane-wave PAW DFT code, at 500 eV on a shifted 3×3×3 mesh. The formula's delta function is broadened to a half-width of 0.1 eV at 1/e of its height. The conductivity is averaged over the axes. The structure is VASP's relaxed one, with no thermal motion, so the temperature enters only by the Fermi function. Spin–orbit coupling, localisation beyond the cell, and a real sample's impurities, voids and surfaces are left out.", "known_error": "It narrowly missed our bar on 93 measured amorphous metals with under 40% of Mn, Fe and Co. It was about 10% low on average, and the root-mean-square error of the logarithm was 26% (32% among films), against 53% for one constant. By a split made afterwards, the 71 that are based on transition metals give 21% against 28%, with 83% of clearly different pairs in the right order, where our bar is 85%. All ten that measure over 300 µΩ cm came out at 0.4 to 0.7 of that. Only one of the 93 held nitrogen, and none was a boride or phosphide of an early transition metal.", "cautions": ["Some of these results are doubtful; see the notes after them."], "at_300_k_microohm_cm": 103.0, "at_other_broadenings_microohm_cm": {"0.05 eV": 101.0, "0.2 eV": 103.0, "0.4 eV": 96.6}, "notes_on_the_results": {"cautions": ["In this cell, the program found no broadening at which the conductivity is level at 300 K.", "Among the checked alloys that were calculated at 100 to 200 µΩ cm, one constant did as well as this method (22%), so a small difference from another such alloy may not be real."]}}, "density_of_states": {"method": "Our sums over the same levels, in r²SCAN without spin, by our plane-wave PAW DFT code, each broadened by exp(−x²/s²) with s = 0.15 eV, and counting both spins.", "known_error": "It wasn't checked against measurements. A measured Sommerfeld coefficient is larger than the bare one, by the electrons' coupling to vibrations and spins.", "at_the_fermi_level_per_ev_and_atom": 0.34}, "run_times": ["r²SCAN ground state and Kubo–Greenwood sums in our DFT code (98 atoms): 152 s on 16 vCPUs (AMD EPYC)."]}